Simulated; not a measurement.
{"formula": "Gd3Sn7", "space_group": "Cmmm", "property": "altermagnetism and spin splitting", "method": {"name": "r²SCAN", "program": "dft", "known_error": "Its classing of a given order agreed with a second analysis for all 137 antiferromagnets in our tests, so it is as sure as the calculated order and structure."}, "notes": ["The values leave out spin–orbit coupling.", "The remaining notes are on the crystal's structure and ground state.", "r²SCAN can choose the wrong magnetic order in a metal."], "values": {"is_altermagnet": false, "largest_spin_moment_within_a_sphere_μB": 7.17}, "structure": {"cell": {"a": 4.4, "b": 26.92, "c": 4.454}, "sites": [["Gd", "2a", 0, 0, 0], ["Gd", "4j", 0, 0.3128, 0.5], ["Sn", "2c", 0.5, 0, 0.5], ["Sn", "4i", 0, 0.2133, 0], ["Sn", "4i", 0, 0.4039, 0], ["Sn", "4j", 0, 0.0948, 0.5]], "relaxed_in": "r²SCAN", "starting_structure": "a measured one from the Crystallography Open Database"}, "ground_state": {"method": "r²SCAN", "program": "dft", "energy_above_hull_meV_per_atom": 7, "magnetic_order": "antiferromagnetic"}, "notes_on_the_results": {"notes": ["In the calculated order, spins are opposed in half of the Gd2–Gd2 pairs at 4.03 Å and in all of the Gd1–Gd1 pairs at 4.40 Å. An element's sites are numbered as they come in the structure. The real crystal's pattern can be another.", "It isn't an altermagnet, since a translation takes one spin's atoms to the other's, which makes the two spins' bands the same at every k-point. None of the orders that were searched is one."]}}